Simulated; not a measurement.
{"formula": "C30H30CoF6N6O2", "space_group": "P-1", "property": "band gap", "method": {"name": "HSE06, without phonons or spin–orbit coupling", "program": "dft", "known_error": "In our tests on 44 magnetic insulators of 3d metals, HSE06 missed the measured gap, mostly an edge of absorption, by 0.7 eV on average, and was usually too wide."}, "notes": ["The least direct gap is taken within one spin.", "Excitations within a partly filled d shell can absorb light far below this gap.", "Coordinates of k are in the reciprocal axes of the conventional cell.", "The remaining notes are on the crystal's structure and ground state.", "r²SCAN+rVV10 can choose the wrong magnetic order, or give one to a crystal that really has none."], "caution": "The crystal's structure or ground state is in some doubt; see the notes after the results.", "structure": {"cell": {"a": 8.199, "b": 9.026, "c": 10.782, "alpha": 72.71, "beta": 69.93, "gamma": 81.97}, "sites": [["N", "2i", 0.1047, 0.2249, 0.9527], ["N", "2i", 0.2175, 0.9362, 0.845], ["N", "2i", 0.3652, 0.2264, 0.4419], ["H", "2i", 0.0719, 0.5369, 0.279], ["H", "2i", 0.066, 0.918, 0.733], ["H", "2i", 0.1115, 0.5962, 0.7617], ["H", "2i", 0.1053, 0.296, 0.5073], ["H", "2i", 0.141, 0.1173, 0.4635], ["H", "2i", 0.1859, 0.2949, 0.3328], ["H", "2i", 0.24, 0.1302, 0.0874], ["H", "2i", 0.2735, 0.3226, 0.6072], ["H", "2i", 0.3094, 0.6158, 0.8855], ["H", "2i", 0.3032, 0.8273, 0.5561], ["H", "2i", 0.3766, 0.3746, 0.0542], ["H", "2i", 0.3951, 0.9551, 0.9355], ["H", "2i", 0.3501, 0.1245, 0.2352], ["H", "2i", 0.434, 0.1721, 0.6229], ["H", "2i", 0.4939, 0.3578, 0.5089], ["Co", "1a", 0, 0, 0], ["C", "2i", 0.0495, 0.6474, 0.2113], ["C", "2i", 0.0673, 0.3541, 0.8615], ["C", "2i", 0.1332, 0.7709, 0.2063], ["C", "2i", 0.1436, 0.4955, 0.8354], ["C", "2i", 0.1977, 0.9027, 0.7377], ["C", "2i", 0.2142, 0.2376, 0.0172], ["C", "2i", 0.2519, 0.742, 0.2939], ["C", "2i", 0.1905, 0.2334, 0.4358], ["C", "2i", 0.2537, 0.5063, 0.9038], ["C", "2i", 0.2899, 0.3735, 0.998], ["C", "2i", 0.3309, 0.852, 0.6387], ["C", "2i", 0.3803, 0.9247, 0.85], ["C", "2i", 0.3938, 0.2716, 0.5511], ["C", "2i", 0.5013, 0.8326, 0.6471], ["C", "2i", 0.5229, 0.8774, 0.7552], ["O", "2i", 0.1296, 0.9134, 0.1382], ["F", "2i", 0.2047, 0.8383, 0.3774], ["F", "2i", 0.2532, 0.5966, 0.376], ["F", "2i", 0.4176, 0.7721, 0.2156]], "relaxed_in": "r²SCAN+rVV10", "starting_structure": "a measured one from the Crystallography Open Database"}, "values": {"band_gap_eV": 3.56, "gap_type": "between opposite spins", "valence_top_at": "zone-boundary point k = (0, 0.5, 0.5)", "conduction_bottom_at": "Γ", "least_direct_gap_eV": 3.62, "least_direct_gap_at": "Γ"}, "ground_state": {"method": "r²SCAN+rVV10", "program": "dft", "energy_above_hull_meV_per_atom": 278, "band_gap_eV": 1.5, "magnetic_order": "ferromagnetic", "kind_of_order_is_decided_in_this_method": false}, "notes_on_the_results": {"notes": ["The valence top is in the minority spin, and the conduction bottom in the other.", "The remaining notes are on the crystal's structure and ground state.", "The crystal's relaxation moved far from the starting structure.", "Its volume ends 9% smaller and its cell's a ends 7% shorter than in the measured structure from which it began. The calculation leaves out thermal and zero-point expansion.", "The magnetic order is undecided, since the lowest states are too close to rank with confidence. The spins lie 8.2 Å or more apart and hardly couple, so they would be paramagnetic at all but the lowest temperatures."]}, "run_times": {"this_property": ["HSE06 single point with band energies (75 atoms, 12 k-points, bands at 6 k-points, spin-polarised): 3.4 min on 32 vCPUs (Intel Xeon)."]}}